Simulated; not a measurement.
{"formula": "Sr2ZnSbP", "space_group": "P2_1/m", "property": "point defect", "of": {"defect": "O on Sb's site"}, "method": {"name": "HSE06 supercell at one k-point, with the atoms held where r²SCAN+rVV10 left them after a search in PBEsol, and corrected for its size", "program": "VASP 6.6.1, with our DFT code for the band gap and the permittivities, and pydefect 0.10.1 for the correction"}, "notes": ["Charges from +1 to −1 were calculated, in a supercell of 50 atoms whose images lie 11.1 Å apart. There, at one mean-value k-point, away from Γ, VASP relaxed eleven defect structures with PBEsol, and then, with r²SCAN+rVV10, the best at each charge that the defect held. A relaxation stops, often at its first step in the second functional, once it is predicted to gain under 4 meV more in the first or 8 meV in the second, and that gain is counted. One that runs out of steps may have up to 50 meV left. The size correction (after Kumagai and Oba) uses a static permittivity of 12.8 to 18.1 by axis.", "The remaining notes are on the crystal's structure and ground state.", "Without spin–orbit coupling, a narrow gap in r²SCAN+rVV10 of a compound of Sb, Te, Hg or Tl can be too wide as well as too narrow."], "caution": "Some of these results are doubtful; see the notes after them.", "structure": {"cell": {"a": 7.528, "b": 4.423, "c": 9.309, "beta": 106.76}, "sites": [["Sr", "2e", 0.1894, 0.25, 0.3951], ["Sr", "2e", 0.2263, 0.25, 0.9698], ["Zn", "2e", 0.5143, 0.25, 0.7379], ["Sb", "2e", 0.6901, 0.25, 0.3018], ["P", "2e", 0.8259, 0.25, 0.8234]], "relaxed_in": "r²SCAN+rVV10", "starting_structure": "a calculated one from the Alexandria database"}, "values": {"host_band_gap_eV": 0.99, "stable_charges": [1, -1], "further_charges_may_be_stable": true, "transition_levels": [{"charges": "+1/-1", "above_valence_band_eV": 0.44, "below_conduction_band_eV": 0.56}]}, "ground_state": {"method": "r²SCAN+rVV10", "program": "our DFT code", "energy_above_hull_meV_per_atom": 9, "magnetic_order": "none"}, "notes_on_the_results": {"notes": ["VASP then ran HSE06 on four of the defect's structures and on the perfect cell, with the atoms held. Those are the states that were stable in r²SCAN or might become so, and the hybrid hasn't tested any other charge. The valence-band top is the perfect cell's highest level, moved by r²SCAN's step from its k-point to the true top, and the gap of 1.0 eV is HSE06's by our DFT code. These values leave out spin–orbit coupling, which narrows the ground state's gap by 0.03 eV.", "As the Fermi level rises through the gap, the defect's charge goes from +1 to −1. (+1/−1) lies 0.44 eV above the valence-band top and 0.56 eV below the conduction-band bottom. It takes more than one electron at once, but there the charge 0 lies 0.08 eV higher, so near that a negative U isn't shown.", "Counting from the valence-band top, the study from r²SCAN+rVV10's energies, in the same gap, has (+1/−1) at 0.30 eV.", "At a charge of +1, it has 3 Sr at 2.31 to 2.35 Å, where Sb had 2 Zn at 2.66 Å and 5 Sr at 3.49 to 3.61 Å (of which 2 Sr are now 4.53 to 4.59 Å away and 2 Zn are now 4.14 to 4.20 Å away), and lies 1.8 Å off the site. At a charge of −1, it has 1 Zn at 1.99 Å and 3 Sr at 2.45 to 2.51 Å, where Sb had 2 Zn at 2.66 Å and 5 Sr at 3.49 to 3.61 Å (of which 3 Sr are now 5.25 to 5.35 Å away and 1 Zn is now 3.09 Å away), and lies 2.0 Å off the site, and one Zn atom has moved 1.9 Å towards the defect's site.", "At a charge of −1 it has moved so far that it is really an interstitial beside a vacancy. Only the nearest neighbours are listed, so longer bonds may be left out."], "on_the_method": {"known_error": "Twenty donors' levels were 0.13 eV from measured ones on average, but the eight deeper than 0.1 eV were 0.3 off and the worst 1.2."}}, "run_times": {"this_property": ["Our DFT code, r²SCAN single point, 2 runs (10 atoms): 16 s (36 k-points) and 20 s (140 k-points) on 4 vCPUs (AMD EPYC).", "Our DFT code, r²SCAN single point with band energies (10 atoms, 72 k-points, bands at 134 k-points): 14 s on 16 vCPUs (AMD EPYC).", "Our DFT code, r²SCAN single point with band energies, 2 runs (10 atoms, 72 k-points): 12 s (bands at 16 k-points) and 14 s (bands at 15 k-points) on 4 vCPUs (AMD EPYC).", "Our DFT code, HSE06 single point with band energies (10 atoms, 48 k-points, bands at 1 k-point): 1.7 min on 16 vCPUs (Intel Xeon).", "Our DFT code, r²SCAN single point with band energies (10 atoms, 72 k-points, bands at 4 k-points): 16 s on 4 vCPUs (Intel Xeon).", "Our DFT code, r²SCAN DFPT Γ-point phonons, permittivity and Born charges with their ground state (10 atoms, 72 k-points, 216-point k-mesh for the density and further k-points of its own for the field's response): 2.6 min on 16 vCPUs (Intel Xeon).", "pydefect, finite-size charge corrections, 14 runs: 2 to 3 s each on 4 vCPUs, summing to 32 s.", "Its runs, timed or not, include those on the perfect crystal, and the semilocal search for the defect's structures."]}}